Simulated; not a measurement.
{"formula": "La4Si2O7Se3", "space_group": "I4_1/amd", "property": "point defect", "of": {"defect": "La vacancy", "site": ["La", "16h", 0, 0.0094, 0.3343]}, "method": {"name": "r²SCAN supercell at one k-point, searched from several starting structures in PBEsol, corrected for its size, and set against HSE06's band edges", "program": "VASP 6.6.1, with our DFT code for the band edges and the permittivity, and pydefect 0.10.1 for the correction", "known_error": "This sort of defect wasn't checked systematically, but donors' levels deeper than 0.1 eV were 0.4 eV from measured ones on average, and anion vacancies' 0.6 eV, and localised holes were up to 0.8 eV too deep; formation energies were 0.5 eV off for Schottky and Frenkel pairs, nearly all in halides, and a like calculation of neutral oxygen vacancies was 0.8 eV off."}, "notes": ["At a charge of −1 or above, the vacancy's holes can bond the anions around it in many ways. So further starting structures brought those anions together, or moved one towards the empty site. The most promising new structures, if any, were also relaxed in r²SCAN, and count where it finds them clearly lower. A still lower one isn't ruled out. Much of the conduction-band bottom lies on La, whose 4f levels r²SCAN misplaces, so the defect's levels are less sure than usual.", "The remaining notes are on the crystal's structure and ground state.", "The gap in r²SCAN is typically 20 to 30% too narrow, by our tests."], "caution": "Some of these results are doubtful; see the notes after them.", "structure": {"origin_choice": 2, "cell": {"a": 12.307, "c": 14.75}, "sites": [["La", "16g", 0.1719, 0.4219, 0.875], ["La", "16h", 0, 0.0094, 0.3343], ["Si", "16h", 0, 0.1266, 0.0944], ["O", "8e", 0, 0.25, 0.1376], ["O", "16h", 0, 0.0274, 0.1698], ["O", "32i", 0.1155, 0.1098, 0.0421], ["Se", "4a", 0, 0.75, 0.125], ["Se", "4b", 0, 0.25, 0.375], ["Se", "16f", 0.3529, 0, 0]], "relaxed_in": "r²SCAN", "starting_structure": "a calculated one from the Materials Project"}, "values": {"host_band_gap_eV": 3.33, "stable_charges": [1, -2, -3], "further_charges_may_be_stable": true, "transition_levels": [{"charges": "+1/-2", "above_valence_band_eV": 0.54, "below_conduction_band_eV": 2.79}, {"charges": "-2/-3", "above_valence_band_eV": 1.05, "below_conduction_band_eV": 2.28, "kind": "hole localised at the defect"}], "formation_energy_with_fermi_level_at_valence_band_top_eV": {"+1": 2.52, "-1": 3.83, "-2": 4.16, "-3": 5.21}, "formation_energy_with_fermi_level_in_mid_gap_eV": 0.22, "growth_for_these_energies": {"favours_the_defect": "most", "chemical_potentials_from_elements_at_0_K_eV": {"La": -5.69}, "in_equilibrium_with": ["solid SiO₂ from the Materials Project", "solid La₂SiO₄Se from the Materials Project", "solid LaSe₂ from the Materials Project"]}, "opposite_growth": {"chemical_potentials_from_elements_at_0_K_eV": {"La": -3.2}, "in_equilibrium_with": ["elemental Si", "solid La₂Se₃ (structure by analogy)", "solid La₂SiO₄Se from the Materials Project"], "adds_to_formation_energy_eV": 2.49}, "unpaired_electrons": {"+1": 0, "-2": 1, "-3": 0}, "capture_of_a_carrier": {"charge_before": -2, "captures": "electron", "zero_phonon_line_eV": 2.28, "relaxation_energy_eV": 0.59, "mean_phonon_energy_meV": 27, "huang_rhys_factor": 21.9, "classical_barrier_to_nonradiative_capture_eV": 1.22, "emission_peak_if_radiative_eV": 1.69, "emission_width_at_300_K_eV": 0.43}}, "ground_state": {"method": "r²SCAN", "program": "our DFT code", "energy_above_hull_meV_per_atom": 0, "magnetic_order": "none"}, "notes_on_the_results": {"notes": ["Charges from +1 to −3 were calculated, in a supercell of 64 atoms whose images lie 11.4 Å apart. There, at one mean-value k-point, away from Γ, VASP relaxed 32 defect structures with PBEsol, and then, with r²SCAN, the best at each charge that the defect held. A relaxation stops, often at its first step in the second functional, once it is predicted to gain under 4 meV more in the first or 8 meV in the second, and that gain is counted. One that runs out of steps may have up to 50 meV left. The size correction (after Kumagai and Oba) uses a static permittivity of 17.6 to 18.1 by axis. Of two sites it is on the one that is lowest at a charge of −3, by 0.70 eV in PBEsol. Its other charges were started only there, and on another site its levels may differ.", "Aligned by the mean electrostatic potential, HSE06's valence-band top lies 0.29 eV below r²SCAN's, and its conduction-band bottom 0.32 eV above r²SCAN's, whose gap is 2.73 eV with the supercell's settings. Unless it is said below, a deep level stays put while those edges move, so its depth changes by that edge's shift.", "The level (+1/−2) is where those two charges cross, but the charge 0 may be stable between them, since its hole might trap itself in so polar a crystal, and no distortion that would trap it was calculated. The charge of +1 may not be stable at all, since the state at a charge of 0 may lie lower. At the level (−2/−3) the hole is localised on a single Se (one with 3 La neighbours). Its energy is taken from the orbital that it empties, in the distorted cell with that orbital filled, since r²SCAN would spread it out, and moves with the valence-band top from r²SCAN to HSE06.", "At a charge of −3, its 3 nearest O (at first 2.44 to 2.55 Å away) move about 0.35 Å outwards. At a charge of +1, one Se atom nearby moves 2.5 Å, into the empty site, and then has 2 Se at 2.37 Å. At a charge of −2 the defect has the localised hole. 71% of its orbital is on one Se. The Se's 3 bonds to La, of 2.93 Å, lengthen by 0.13 Å.", "At a charge of −1 it or the atoms near it can rearrange, but the best such structure that was found misses being stable by 0.22 eV where it comes nearest: its 3 nearest O (at first 2.44 to 2.55 Å away) move by 0.2 to 0.4 Å outwards, and two Se have formed a bond of 2.41 Å.", "At a charge of −2 the defect can capture an electron from the conduction-band bottom, which frees 2.28 eV. The atoms then move, by 3.2 amu^½ Å in mass-weighted distance, and give 0.59 eV to phonons, so the emission peaks at 1.69 eV. Of that relaxation, 0.30 eV is the correction for the cell's size, mostly for the ions' polarisation beyond it. The motion and its forces are only those within the cell. By the forces that set off that motion, the phonons' mean energy is 27 meV, and so the Huang–Rhys factor is 22. That makes the band 0.30 eV wide at half its height in the cold, and 0.43 eV at 300 K. The two states' parabolas cross 1.2 eV up, which is the classical barrier to capture without light. Any error in HSE06's gap passes into these energies. Stiff modes rule the phonons' mean energy, so the Huang–Rhys factor is a lower bound. In our tests in GaN, this method's emission peaks were 0.15 to 0.9 eV too low.", "These further numbers aren't settled. A state at a charge of 0 isn't counted, since this method can't put a further, loosely held hole on the same footing as the trapped first one. If it is counted, then by r²SCAN's own states, at +1, 0, −1, −2 and −3, without the trapped one, the metastable (0/−1) lies 0.36 eV above the valence-band top, and (+1/−1) lies 0.65 eV above the valence-band top.", "By this method a hole also traps itself in the perfect crystal, by 0.52 eV, so no more than the rest of its depth binds it to the defect.", "O₂ is taken as no richer than at 1000 K and 1 bar, and all else is at 0 K. With the Fermi level less than 1.59 eV below the conduction-band bottom its energy is below zero, so it would form until it had pushed the Fermi level back.", "The size correction reaches 2.1 eV, so the energy at a charge of −3 is less sure. Only the nearest neighbours are listed, so longer bonds may be left out. HSE06 often makes so wide a gap too narrow, by a few tenths of an eV or, in the widest, by over 2 eV, so levels may lie further from one edge or both than is given, and one just inside the true gap may be missed. The edges' error also passes into the formation energies of charged states, and of those with a shallow or localised carrier."]}, "run_times": {"this_property": ["Our DFT code, r²SCAN single point (64 atoms, 2×2×2 k-mesh): 23 s on 4 vCPUs (AMD EPYC).", "Our DFT code, HSE06 single point with band energies (64 atoms, 2×2×2 k-mesh, bands at 1 k-point): 14 min on 32 vCPUs (AMD EPYC).", "Our DFT code, r²SCAN single point with band energies (64 atoms, 16 k-points, bands at 4 k-points): 23 s on 16 vCPUs (AMD EPYC).", "Our DFT code, r²SCAN DFPT Γ-point phonons, permittivity and Born charges with their ground state (64 atoms, 16 k-points, further k-points of its own for the field's response): 5.2 min on 16 vCPUs (AMD EPYC).", "pydefect, finite-size charge corrections, 43 runs: 1 to 5 s each on 4 vCPUs, summing to 1.8 min.", "Its runs, timed or not, include those on the perfect crystal, and any on an element, but not those behind its hull of competing phases."]}}